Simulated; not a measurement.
{"formula": "BiMnO4", "space_group": "Cmmm", "property": "magnetic ground state among collinear orders", "method": {"name": "r²SCAN+U (U = 1.7 eV on Mn)", "program": "dft", "known_error": "On oxides and halides with a U in our tests, it told rightly whether a magnet has a net moment or is an antiferromagnet in 158 of 184, missed measured ordered moments by 0.3 μB on average, and gave an order to 10 of 11 that really have none. Its competing phases and elements may have used any of our builds. Put on one zero, their energies agreed within 0.13 meV per atom in nine of ten, but about one magnetic run in fifty ended in another state."}, "notes": ["The moments are spins alone, and a site's is that within a sphere whose radius is about 0.4 of its atom's shortest bond.", "A label such as O1 counts that element's sites, in the structure's order.", "The values with spin–orbit coupling rest on a further run, with no atom moved and the spins started along c. All the others leave it out."], "caution": "Some of these results are doubtful; see the notes after them.", "values": {"magnetic_order": "antiferromagnetic", "kind_of_order_is_decided_in_this_method": true, "net_moment_μB_per_formula_unit": 0.0, "site_moments_μB": {"Mn": [3.22, -3.22], "O1": [0.07, -0.07], "O2": [0.03, -0.03]}, "with_spin_orbit": {"sizes_of_spin_moments_μB": {"Mn": 3.22}}, "without_it_on_the_same_k_points": {"sizes_of_spin_moments_μB": {"Mn": 3.21}}, "list_of_orders": [{"order": "the ground state's order (spins opposed in none of the Mn–Mn pairs at 3.30 Å, half at 4.67 Å, all at 6.59 Å and half at 6.61 Å)", "energy_meV_per_magnetic_atom": -15.5}, {"order": "spins opposed in none of the Mn–Mn pairs at 3.30 Å, 3/4 at 4.67 Å, half at 6.59 Å and 1/4 at 6.61 Å", "energy_meV_per_magnetic_atom": -9.4}, {"order": "spins opposed in none of the Mn–Mn pairs at 3.30 Å, all at 4.67 Å, none at 6.59 Å and none at 6.61 Å", "energy_meV_per_magnetic_atom": -8.4}, {"order": "spins opposed in none of the Mn–Mn pairs at 3.30 Å, half at 4.67 Å, none at 6.59 Å and half at 6.61 Å", "energy_meV_per_magnetic_atom": -4.4}, {"order": "parallel spins", "energy_meV_per_magnetic_atom": 0}, {"order": "spins opposed in all of the Mn–Mn pairs at 3.30 Å, all at 4.67 Å, none at 6.59 Å and none at 6.61 Å", "energy_meV_per_magnetic_atom": 146}]}, "structure": {"cell": {"a": 6.616, "b": 6.592, "c": 3.299}, "sites": [["Bi", "2a", 0, 0, 0], ["Mn", "2c", 0.5, 0, 0.5], ["O", "4g", 0.3194, 0, 0], ["O", "4j", 0, 0.2103, 0.5]], "relaxed_in": "r²SCAN+U (U = 1.7 eV on Mn)", "starting_structure": "a calculated one from the Alexandria database"}, "ground_state": {"method": "r²SCAN+U", "program": "dft", "energy_above_hull_meV_per_atom": 139}, "notes_on_the_results": {"notes": ["By their coarse meshes of k-points, the list's energies can be several meV off.", "Spins are parallel out to 3.30 Å, and opposed in half of the Mn–Mn pairs at 4.67 Å and in half at 5.72 Å. The spins form alternating (110) layers, 4.7 Å apart.", "This is the lowest state found from ten collinear starts. The list's distances and energies, per Mn, are from rougher runs with fewer k-points, on the structure relaxed from parallel spins. With the two compared states relaxed and with the full k-points, this state lies 19.5 meV per Mn below parallel spins. The list leaves out further states, from −3.3 up.", "In its magnetic order, a distortion shifts atoms by up to 0.02 Å, which is averaged out in the structure that is given.", "The electrons with a U may settle in several states, and this is the lowest that a search found in this cell.", "The crystal comes out as a metal with its U, which suits insulators: a U favours moments, and an order of charges or orbitals that would open a gap can be missed."]}}